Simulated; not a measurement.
{"formula": "Mn3AlC", "space_group": "Pm-3m", "property": "surface energy and work function", "of": {"face": "(1 0 0)", "terminations": ["Mn2C, with MnAl at 1.93 Å beneath it as cut", "MnAl, with Mn2C at 1.93 Å beneath it as cut"]}, "method": {"name": "r²SCAN on a slab", "program": "dft", "known_error": "In our r²SCAN tests on four faces of Fe and Ni, work functions were 0.25 to 1.0 eV too low, and Fe's mean surface energy matched measurement; other magnets' are untested."}, "notes": ["The slab was started in the crystal's magnetic order, and no other was tried at the face.", "The surface stress is rough: in our test on one face of a metal, it went from 0.8 to 1.9 N/m with the mesh and the thickness.", "The moments are sizes, for each element's outermost atoms, however deep those lie. Each is within a sphere whose radius is about 0.4 of its atom's shortest bond, so a change in that bond at the face changes the value by that alone.", "The cut breaks 25.1 Mn–Al (2.81 Å), 25.1 Mn–Mn (2.78 Å) and 6.3 Mn–C (1.94 Å) bonds per nm², for the two new faces together.", "The slab's two sides differ, so its energy and stress are their means, and any pair of numbers is in the order of the terminations.", "The slab is bare and stoichiometric. A learned potential (PET-OMat) chose its cut and starting positions, from which r²SCAN relaxed it, with its middle held. A reconstruction may have been missed, and no other thickness was tried.", "The remaining notes are on the crystal's structure and ground state.", "A non-collinear magnetic order, of which none was calculated, may be lower.", "r²SCAN can give a metal moments that are too large, or that the real one lacks, and can choose the wrong order."], "caution": "The crystal's structure or ground state is in some doubt; see the notes after the results.", "structure": {"cell": {"a": 3.958}, "sites": [["Mn", "3c", 0, 0.5, 0.5], ["Al", "1a", 0, 0, 0], ["C", "1b", 0.5, 0.5, 0.5]], "relaxed_in": "r²SCAN", "starting_structure": "a calculated one from the Materials Project", "slab": {"atoms": 20, "thickness_A": 15.5, "surface_cell": {"a": 3.99, "b": 3.99, "gamma": 90.0}}}, "values": {"mean_surface_energy_J_per_m2": 1.67, "work_function_eV": [4.42, 4.17], "mean_tensile_surface_stress_averaged_over_directions_N_per_m": 2.0, "outer_atoms_move_out_from_slab_middle_A": [{"Mn": -0.1, "C": 0.1}, {"Al": -0.03, "Mn": 0.09}], "moment_within_spheres_of_topmost_atoms_μB": [{"Mn": 3.07}, {"Mn": 3.49}], "their_moment_within_spheres_in_the_crystal_μB": [{"Mn": 2.96}, {"Mn": 2.57}]}, "ground_state": {"method": "r²SCAN", "program": "dft", "energy_above_hull_meV_per_atom": 0, "magnetic_order": "antiferromagnetic"}, "notes_on_the_results": {"notes": ["Another cut of this face gives 1.71 J/m², as the mean of its two sides.", "The remaining notes are on the crystal's structure and ground state.", "In its magnetic order, a distortion strains the crystal by up to 1.8% and shifts atoms by up to 0.03 Å, which is averaged out in the structure that is given."]}, "run_times": {"this_property": ["The learned potential PET-OMat, first guess at the structure, which DFT may not use (10 atoms): 8 s on 4 vCPUs (Intel Xeon).", "The learned potential PET-OMat, screening and relaxations of candidate slabs, 3 runs (at most 96 atoms): from 39 s (1 face) to 2.5 min (7 faces) on 16 vCPUs (AMD EPYC), summing to 3.9 min.", "r²SCAN relaxation in a fixed cell, 6 runs (spin-polarised, cell with vacuum): from 37 s (20 atoms, 100 k-points, 5 steps) to 2.2 min (50 atoms, 28 k-points, 6 steps) on 16 vCPUs (AMD EPYC), summing to 8.4 min.", "r²SCAN single point, 9 runs (spin-polarised): from 13 s (10 atoms, 1,764 k-points) to 2.5 min (50 atoms, 60 k-points, cell with vacuum) on 16 vCPUs (AMD EPYC), summing to 10 min.", "Together these used 6.0 vCPU-hours.", "These runs were for 6 cuts of its faces together."]}}